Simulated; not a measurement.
{"formula": "Sr2IrO5", "space_group": "Pnma", "property": "electronic permittivity and Born charges", "method": {"name": "HSE06 perturbation theory, with the ions held, on the structure from r²SCAN, in its magnetic order", "program": "dft", "known_error": "In our tests of HSE06 on 15 magnetic insulators, beside four in which it gave no value or didn't finish, the electronic permittivity was typically 6% from the measured one, and no crystal's mean error was much over 10%, except in two compounds of Eu, whose values were 20 and 51% too high, but no tested crystal had a moment on a 4d or 5d metal."}, "notes": ["The indices and the reflectance, at normal incidence, hold well below the gap and above the vibrations, and the polarisability is by Clausius and Mossotti's relation. A single permittivity is a mean over directions, and the single index and the reflectance follow from the mean electronic permittivity. The principal indices are listed lowest first, and the birefringence is their spread.", "Tensors have x along a and y in the plane of a and b, and a Born tensor is that of the atom at its site's listed position, with a row for each direction of the field. An element's sites are numbered in the structure's order.", "The values leave out spin–orbit coupling.", "The remaining notes are on the crystal's structure and ground state.", "With spin–orbit coupling a gap in r²SCAN is usually too narrow, so it needn't be nearer the real one than the gap without.", "The magnetic orders were compared without spin–orbit coupling, which is strong on Ir, and can change which is lowest.", "r²SCAN can choose the wrong magnetic order, or give one to a crystal that really has none."], "caution": "Some of these results are doubtful; see the notes after them.", "values": {"electronic_permittivity": 5.22, "refractive_index": 2.29, "principal_refractive_indices": [2.245, 2.272, 2.338], "birefringence": 0.093, "reflectance_below_the_gap": 0.153, "electronic_polarisability_Å3_per_formula_unit": 15.1, "electronic_permittivity_tensor": [[5.16, 0, 0], [0, 5.47, 0], [0, 0, 5.04]], "born_charges_e": [{"site": "Sr1", "mean": 2.9, "tensor": [[2.26, 0, -0.04], [0, 2.99, 0], [0.25, 0, 3.47]]}, {"site": "Sr2", "mean": 2.63, "tensor": [[3.0, 0, -0.52], [0, 2.47, 0], [-0.41, 0, 2.41]]}, {"site": "Ir", "mean": 6.42, "tensor": [[6.29, 0, -0.07], [0, 7.31, 0], [-0.06, 0, 5.67]]}, {"site": "O1", "mean": -2.75, "tensor": [[-2.86, 1.73, -0.85], [2.21, -3.77, 0.99], [-0.94, 0.83, -1.62]]}, {"site": "O2", "mean": -2.49, "tensor": [[-2.14, 0, -1.11], [0, -1.83, 0], [-0.7, 0, -3.49]]}, {"site": "O3", "mean": -2.21, "tensor": [[-1.88, 0, -0.88], [0, -1.45, 0], [-0.78, 0, -3.3]]}, {"site": "O4", "mean": -2.25, "tensor": [[-2.33, -0.96, 0.45], [-0.97, -2.86, 0.41], [0.42, 0.39, -1.56]]}]}, "structure": {"cell": {"a": 7.161, "b": 5.487, "c": 11.016}, "sites": [["Sr", "4c", 0.0199, 0.25, 0.2136], ["Sr", "4c", 0.3316, 0.25, 0.9184], ["Ir", "4c", 0.3205, 0.25, 0.5614], ["O", "4a", 0, 0, 0], ["O", "4c", 0.2139, 0.25, 0.3971], ["O", "4c", 0.4581, 0.25, 0.7069], ["O", "8d", 0.1623, 0.0014, 0.6127]], "relaxed_in": "r²SCAN", "starting_structure": "a calculated one from the Alexandria database"}, "ground_state": {"method": "r²SCAN", "program": "dft", "energy_above_hull_meV_per_atom": 2, "magnetic_order": "antiferromagnetic"}, "notes_on_the_results": {"notes": ["Where the gap without exact exchange is narrow or closed, as it is here, HSE06's electronic permittivity can be far off.", "The structure's stability wasn't tested in HSE06. In r²SCAN a vibration at Γ is imaginary, at 95i cm⁻¹.", "The remaining notes are on the crystal's structure and ground state.", "The ground state's band edges weren't searched for again with spin–orbit coupling, so its gap with that may be too wide.", "Without a U, the gap in r²SCAN of a compound with moments on an open d shell can be several times too narrow."]}, "run_times": {"this_property": ["HSE06 single point (32 atoms, 16 k-points, spin-polarised): 3.0 min on 16 vCPUs (Intel Xeon).", "HSE06 DFPT permittivity and Born charges with their ground state (32 atoms, 16 k-points, further k-points of its own for the field's response, spin-polarised): 26 min on 32 vCPUs (Intel Xeon).", "Together these used 15 vCPU-hours."]}}